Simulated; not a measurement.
{"formula": "BaLaAgSe3", "space_group": "Cmcm", "property": "surface energy and band edges", "of": {"face": "(1 3 0)", "termination": "Ag, with BaSe at 0.54 Å beneath it as cut"}, "method": {"name": "r²SCAN+rVV10 on a slab, with HSE06 for the band edges that are marked so", "program": "dft", "known_error": "In our tests on ten faces, ionisation energies were on average 0.4 eV off in HSE06 and 0.8 in r²SCAN, and up to 1.1 and 1.7 too low (MgO), and seven faces' affinities 0.3 and 0.4 eV off on average, and up to 0.9 and 1.2; the surface energy is untested."}, "notes": ["The cut breaks 5.6 Ba–Se (3.24 to 3.40 Å), 3.7 La–Se (3.04 Å) and 1.9 Ag–Se (2.68 Å) bonds per nm², besides 3.7 Ag–La (3.55 Å) contacts, for the two new faces together.", "The slab is bare and stoichiometric. A learned potential (PET-OMat) chose its cut and starting positions, from which r²SCAN+rVV10 relaxed it, with its middle held. A reconstruction may have been missed.", "The remaining notes are on the crystal's structure and ground state.", "r²SCAN+rVV10 puts Cu's and Ag's filled d levels too high, so such a compound's gap is typically 0.6 to 1.1 eV too narrow, and can close."], "structure": {"cell": {"a": 4.375, "b": 14.167, "c": 11.079}, "sites": [["Ag", "4c", 0, 0.4714, 0.25], ["Ba", "4c", 0, 0.7497, 0.25], ["La", "4a", 0, 0, 0], ["Se", "4c", 0, 0.0813, 0.25], ["Se", "8f", 0, 0.3591, 0.0605]], "relaxed_in": "r²SCAN+rVV10", "starting_structure": "a calculated one from the Alexandria database", "slab": {"atoms": 72, "thickness_A": 19.3, "surface_cell": {"a": 9.66, "b": 11.08, "gamma": 90.0}}}, "values": {"surface_energy_J_per_m2": 0.58, "ionisation_energy_eV": 4.53, "electron_affinity_eV": 2.67, "ionisation_energy_hse06_eV": 4.78, "electron_affinity_hse06_eV": 2.52, "gap_at_face_eV": 1.86, "tensile_surface_stress_averaged_over_directions_N_per_m": 0.6, "outer_atoms_move_out_from_slab_middle_A": {"Ag": -0.39}}, "ground_state": {"method": "r²SCAN+rVV10", "program": "dft", "energy_above_hull_meV_per_atom": 0, "magnetic_order": "none"}, "run_times": {"this_property": ["The learned potential PET-OMat, first guess at the structure, which DFT may not use (12 atoms): 7 s on 4 vCPUs (Intel Xeon).", "The learned potential PET-OMat, screening and relaxations of candidate slabs, 3 runs (at most 128 atoms): from 41 s (1 face) to 6.9 min (14 faces) on 16 vCPUs (AMD EPYC), summing to 8.9 min.", "r²SCAN+rVV10 relaxation in a fixed cell, 6 runs (cell with vacuum): from 28 s (36 atoms, 4 k-points, 5 steps) to 72 s (72 atoms, 4 k-points, 6 steps) on 16 vCPUs (AMD EPYC), summing to 5.0 min.", "r²SCAN+rVV10 single point, 6 runs (cell with vacuum): from 26 s (48 atoms, 4 k-points) to 52 s (60 atoms, 10 k-points) on 16 vCPUs (AMD EPYC), summing to 3.8 min.", "r²SCAN+rVV10 single point, 6 runs: from 20 s (12 atoms, 48 k-points) to 42 s (24 atoms, 10 k-points, cell with vacuum) on 4 vCPUs (AMD EPYC), summing to 2.9 min.", "r²SCAN+rVV10 single point with band energies, 3 runs (cell with vacuum): from 92 s (48 atoms, 10 k-points, bands at 21 k-points) to 2.4 min (60 atoms, 10 k-points, bands at 21 k-points) on 16 vCPUs (AMD EPYC), summing to 6.2 min.", "r²SCAN+rVV10 single point with band energies (12 atoms, 24 k-points, bands at 1 k-point): 11 s on 4 vCPUs (AMD EPYC).", "HSE06 single point with band energies (12 atoms, 24 k-points, bands at 2 k-points): 22 s on 16 vCPUs (AMD EPYC).", "HSE06 single point, 3 runs (cell with vacuum): from 58 s (24 atoms, 3 k-points) to 3.0 min (48 atoms, 4 k-points) on 16 vCPUs (AMD EPYC), summing to 5.7 min.", "Together these used 8.2 vCPU-hours.", "These runs were for 3 cuts of its faces together."]}}